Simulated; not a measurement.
{"formula": "ZnPtF6", "space_group": "R-3", "property": "elastic stiffness", "method": {"name": "r²SCAN, from the stresses under strains of about 1% with the atoms relaxed, at 0 K", "program": "dft", "known_error": "In our tests of r²SCAN on semiconductors and insulators without moments, the bulk modulus was typically 6% from the measured one (167 crystals), and the shear modulus 4%, mostly too high (57)."}, "notes": ["The constants are the independent ones, in Voigt's notation, with x along a and y in the plane of a and b.", "The first three moduli are a polycrystal's, as Hill's means of Reuss's and Voigt's bounds, and they give the sound speeds and the Debye temperature. The hydrostatic bulk modulus is a single crystal's, in the limit of zero pressure. The minimum conductivity is Cahill's estimate of what vibrations alone would carry in the same solid fully disordered, at high temperature, and isn't the crystal's.", "An elastically stable crystal can still have unstable vibrations.", "The values leave out spin–orbit coupling.", "The remaining notes are on the crystal's structure and ground state.", "In our tests on compounds of Rh, Ir, Pd, Pt or Au with oxygen or a halogen, the gap in r²SCAN was typically 30 to 50% narrower than HSE06's, which may itself be too wide.", "With spin–orbit coupling a gap in r²SCAN is usually too narrow, so it needn't be nearer the real one than the gap without."], "caution": "Some of these results are doubtful; see the notes after them.", "values": {"bulk_modulus_GPa": 41.9, "shear_modulus_GPa": 27.0, "young_modulus_GPa": 66.7, "poisson_ratio": 0.23, "elastically_stable": true, "elastic_constants_GPa": {"C11": 66.7, "C12": 10.6, "C13": 39.4, "C33": 93.1, "C44": 44.0, "C14": -19.0, "C15": -0.1}, "density_g_per_cm3": 6.32, "hydrostatic_bulk_modulus_GPa": 38.7, "bulk_modulus_bounds_GPa": [38.7, 45.0], "shear_modulus_bounds_GPa": [21.7, 32.3], "universal_anisotropy_index": 2.6, "bulk_over_shear_modulus": 1.55, "young_moduli_along_x_y_z_GPa": [41.7, 41.7, 52.9], "linear_compressibilities_along_x_y_z_per_TPa": [13.1, 13.1, -0.37], "longitudinal_sound_speed_km_per_s": 3.51, "transverse_sound_speed_km_per_s": 2.07, "mean_sound_speed_km_per_s": 2.29, "debye_temperature_K": 295, "minimum_lattice_thermal_conductivity_W_per_m_K": 0.8}, "measured": ["Measured: density 6.31 g/cm³ (LiSbF6 type, powder)."], "structure": {"cell": {"a": 4.971, "c": 13.79}, "sites": [["Zn", "3a", 0, 0, 0], ["Pt", "3b", 0, 0, 0.5], ["F", "18f", 0.0084, 0.3556, 0.2488]], "relaxed_in": "r²SCAN", "starting_structure": "a measured one from the Crystallography Open Database"}, "ground_state": {"method": "r²SCAN", "program": "dft", "energy_above_hull_meV_per_atom": 0, "magnetic_order": "none"}, "notes_on_the_results": {"notes": ["The crystal is so anisotropic that its polycrystal's shear modulus, and what follows from that, is only a rough guide."]}, "run_times": {"this_property": ["r²SCAN relaxation in a fixed cell for the elastic constants, 4 runs (8 atoms, 6×6×6 k-mesh): from 16 s (4 steps) to 20 s (5 steps) on 16 vCPUs, summing to 73 s.", "r²SCAN relaxation in a fixed cell for the elastic constants (8 atoms, 6×6×6 k-mesh, 3 steps): 8 s on 4 vCPUs (AMD EPYC).", "Together these used 20 vCPU-minutes."]}}